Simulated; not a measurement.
{"formula": "AgIn4AlTe8", "space_group": "P-42m", "property": "dielectric response", "method": {"name": "r²SCAN perturbation theory for the field, and r²SCAN+rVV10 finite displacements for the vibrations, at 0 K", "program": "dft", "known_error": "In our tests against measurements, in r²SCAN, electronic permittivities over 5, in transition metals' compounds, were typically 16% too high (12 crystals), and static ones under 20 in those compounds were 13% off (10, mostly measured at room temperature)."}, "notes": ["In our tests on crystals that have gaps under 1.5 eV and no Pb or Bi, the electronic permittivity was up to 40% off.", "The indices and the reflectance, at normal incidence, hold well below the gap and above the vibrations, and the polarisability is by Clausius and Mossotti's relation. A single permittivity is a mean over directions, and the single index and the reflectance follow from the mean electronic permittivity. The principal indices are listed lowest first, and the birefringence is their spread.", "Tensors have x along a and y in the plane of a and b, and a Born tensor is that of the atom at its site's listed position, with a row for each direction of the field. An element's sites are numbered in the structure's order.", "The listed frequencies are harmonic, at Γ and transverse, with each degenerate set given once. Stability away from Γ wasn't calculated.", "The static permittivity is for a cell that keeps its shape, so it leaves out any part from a piezoelectric strain.", "The values leave out spin–orbit coupling.", "The remaining notes are on the crystal's structure and ground state.", "r²SCAN+rVV10 puts Cu's and Ag's filled d levels too high, so such a compound's gap is typically 0.6 to 1.1 eV too narrow, and can close.", "With spin–orbit coupling a gap in r²SCAN+rVV10 is usually too narrow, so it needn't be nearer the real one than the gap without."], "caution": "Some of these results are doubtful; see the notes after them.", "values": {"static_permittivity": 11.9, "electronic_permittivity": 8.9, "ionic_permittivity": 3.04, "refractive_index": 2.98, "principal_refractive_indices": [2.977, 2.977, 2.996], "birefringence": 0.019, "reflectance_below_the_gap": 0.248, "electronic_polarisability_Å3_per_formula_unit": 83.1, "static_permittivity_tensor": [[12.3, 0, 0], [0, 12.3, 0], [0, 0, 11.3]], "electronic_permittivity_tensor": [[8.86, 0, 0], [0, 8.86, 0], [0, 0, 8.98]], "born_charges_e": [{"site": "Ag", "mean": 0.99, "tensor": [[0.98, 0, 0], [0, 0.98, 0], [0, 0, 0.99]]}, {"site": "In", "mean": 2.8, "tensor": [[3.08, -0.32, 0], [0.46, 2.73, 0], [0, 0, 2.6]]}, {"site": "Al", "mean": 2.36, "tensor": [[2.19, 0, 0], [0, 2.19, 0], [0, 0, 2.7]]}, {"site": "Te1", "mean": -2.03, "tensor": [[-1.98, 0.54, -0.34], [0.54, -1.98, -0.34], [-0.58, -0.58, -2.12]]}, {"site": "Te2", "mean": -1.61, "tensor": [[-1.72, 0.91, 0.25], [0.91, -1.72, 0.25], [0.04, 0.04, -1.4]]}], "infrared_active_frequencies_cm-1": [30, 37, 44, 54, 60, 66, 87, 105, 124, 125, 139, 148, 171, 174, 179, 266, 312], "permittivity_that_each_adds": [0.21, 0.02, 0.12, 0.25, 0.15, 0.02, 0.02, 0.04, 0.28, 0.0, 0.5, 0.06, 0.3, 0.34, 0.46, 0.14, 0.15], "other_optical_frequencies_cm-1": [41, 55, 55, 99, 118, 125, 135, 137, 171, 177, 193], "highest_polar_longitudinal_frequency_cm-1": 317}, "structure": {"cell": {"a": 6.226, "c": 12.391}, "sites": [["Ag", "1a", 0, 0, 0], ["In", "4m", 0, 0.5, 0.2494], ["Al", "1b", 0.5, 0.5, 0.5], ["Te", "4n", 0.2373, 0.2373, 0.3963], ["Te", "4n", 0.2709, 0.2709, 0.8852]], "relaxed_in": "r²SCAN+rVV10", "starting_structure": "a calculated one, made by putting other elements into a structure from the Materials Project or the Crystallography Open Database and relaxing it with the learned potential PET-OMat"}, "ground_state": {"method": "r²SCAN+rVV10", "program": "dft", "energy_above_hull_meV_per_atom": 8, "magnetic_order": "none"}, "notes_on_the_results": {"notes": ["The least direct gap is only 0.84 eV in r²SCAN+rVV10, whose gaps are usually too narrow, so the electronic permittivity and the figures that grow with it may be too large. In our tests r²SCAN's ε∞ was 7% above measurement in GaAs, but 29% in Cu₂O, whose band edge has d states.", "Of the 3.04 that the ions add to the mean permittivity, 0.50 comes from the vibration at 139 cm⁻¹ (kinetic energy 55% Te and 44% In), 0.46 from that at 179 cm⁻¹ (68% In and 32% Te) and 0.34 from that at 174 cm⁻¹ (54% In and 45% Te). The lowest vibration that adds 0.1 or more is at 30 cm⁻¹ (55% Te, 33% Ag and 10% In), and adds 0.21. The polar vibrations' mean frequency, weighted by what each adds and taken over inverse squares, is 75 cm⁻¹.", "The lowest optical vibration's kinetic energy is 55% Te, 33% Ag and 10% In, and the highest one's 89% Al."]}, "run_times": {"this_property": ["r²SCAN+rVV10 finite-difference Γ-point phonons with their ground state (14 atoms, 75 k-points): 6.6 min on 16 vCPUs (Intel Xeon).", "r²SCAN DFPT permittivity and Born charges with their ground state (14 atoms, 75 k-points, 196-point k-mesh for the density and further k-points of its own for the field's response): 2.6 min on 16 vCPUs (AMD EPYC).", "Together these used 2.5 vCPU-hours."]}}